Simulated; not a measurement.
{"formula": "MoGe2", "space_group": "I4/mmm", "property": "phonon spectrum", "method": {"name": "harmonic phonons by finite displacements in r²SCAN", "program": "The DFT code for the forces and phonopy 4.13 for the interpolation, with our own scripts for the force constants and sums", "known_error": "In our tests on crystals that r²SCAN makes metals without moments, the entropy at 298 K was typically 2% from the measured one and at worst 13% too low (13 crystals), the highest optical frequency at Γ, without any longitudinal shift, typically 4% and at worst 14% (14), and the zone's boundary wasn't tested."}, "notes": ["The force constants are from frozen waves at 13 distinct wavevectors, on a superlattice that is at least 13 Å across.", "The electrons are smeared by 0.15 eV, which weakens any anomaly that comes from the Fermi surface.", "The sums over the modes are given whether or not the crystal survives to each temperature, and leave out anharmonicity, thermal expansion and the electrons' part.", "The k-points can move a metal's low modes far: in our tests a denser mesh raised one by half in one metal, and made a large imaginary one real in another.", "An instability that the Fermi surface causes between the calculated wavevectors could be missed, as could a weak one to a uniform strain.", "The Debye temperature is that of a Debye spectrum with the same mean frequency, and can lie far from the usual one, which rests on the sound waves.", "The dispersion's lines are in the reciprocal axes of the conventional cell, and run from Γ up to the wave that doubles the primitive cell. A point with * is interpolated, which is least sure for the lowest branches, and can make a real mode imaginary.", "Wavevectors q are in the reciprocal axes of the conventional cell.", "The remaining notes are on the crystal's structure and ground state.", "A real form can lie above another if it is made at high pressure or temperature. DFT can also misrank two forms, as r²SCAN puts rutile above anatase, and hcp Co above bcc."], "structure": {"cell": {"a": 3.319, "c": 8.192}, "sites": [["Mo", "2a", 0, 0, 0], ["Ge", "4e", 0, 0, 0.3384]], "relaxed_in": "r²SCAN", "starting_structure": "a calculated one from the Materials Project"}, "values": {"has_imaginary_modes": false, "highest_frequency_cm-1": 295, "optical_frequencies_at_gamma_cm-1": [186, 186, 188, 188, 206, 266], "frequencies_at_zone_boundary_cm-1": {"q = (0, 0, 1)": [132, 132, 142, 142, 175, 208, 208, 246, 251], "q = (1/2, 0, 1/2)": [141, 149, 154, 165, 170, 172, 228, 253, 266], "q = (1/2, 1/2, 0)": [142, 151, 162, 185, 212, 218, 234, 237, 255]}, "dispersion_cm-1": {"(ζ, 0, 0)": {"ζ = 0": [0, 0, 0, 186, 186, 189, 189, 206, 266], "ζ = 1/4*": [98, 101, 139, 171, 172, 172, 218, 231, 283], "ζ = 1/2": [139, 143, 144, 171, 174, 191, 219, 222, 284], "ζ = 3/4*": [126, 132, 146, 162, 193, 203, 219, 230, 258], "ζ = 1": [132, 132, 142, 142, 175, 208, 208, 246, 251]}, "(ζ, ζ, 0)": {"ζ = 0": [0, 0, 0, 186, 186, 189, 189, 206, 266], "ζ = 1/8*": [60, 71, 111, 166, 193, 197, 209, 220, 264], "ζ = 1/4": [108, 114, 148, 194, 197, 201, 214, 223, 274], "ζ = 3/8*": [131, 133, 160, 191, 206, 216, 228, 237, 258], "ζ = 1/2": [142, 151, 162, 185, 212, 218, 234, 237, 255]}, "(0, 0, ζ)": {"ζ = 0": [0, 0, 0, 186, 186, 189, 189, 206, 266], "ζ = 1/4*": [43, 43, 65, 179, 179, 194, 194, 228, 263], "ζ = 1/2": [81, 81, 122, 170, 170, 200, 200, 249, 263], "ζ = 3/4*": [112, 112, 156, 156, 162, 205, 205, 242, 264], "ζ = 1": [132, 132, 142, 142, 175, 208, 208, 246, 251]}}, "density_of_states": {"bin_width_cm-1": 20, "percent_of_modes": [0, 0, 0, 1, 1, 3, 9, 15, 14, 16, 15, 11, 9, 5, 1]}, "mean_frequency_cm-1": 188, "mean_frequency_by_element_cm-1": {"Mo": 195, "Ge": 185}, "debye_temperature_of_the_mean_frequency_K": 361, "widest_gap_cm-1": 0, "zero_point_energy_meV_per_atom": 35.0, "vibrational_free_energy_meV_per_atom": {"50 K": 35, "100 K": 33, "200 K": 18, "298 K": -7, "600 K": -127, "1000 K": -345}, "vibrational_entropy_J_per_K_mol_atoms": {"50 K": 1.3, "100 K": 7.5, "200 K": 20.1, "298 K": 29.1, "600 K": 45.8, "1000 K": 58.4}, "isochoric_heat_capacity_J_per_K_mol_atoms": {"50 K": 4.2, "100 K": 14.1, "200 K": 21.3, "298 K": 23.2, "600 K": 24.5, "1000 K": 24.8}, "isochoric_specific_heat_at_298_K_J_per_g_K": 0.289, "mean_on_site_force_constant_N_per_m": {"Mo": 224, "Ge": 156}, "rms_displacement_along_one_axis_at_298_K_Å": {"Mo": 0.052, "Ge": 0.063}, "rms_displacement_along_one_axis_at_0_K_Å": {"Mo": 0.031, "Ge": 0.037}, "rms_displacement_by_axis_at_298_K_Å": {"Mo": {"c": 0.053, "perpendicular to c": 0.052}, "Ge": {"c": 0.059, "perpendicular to c": 0.064}}}, "ground_state": {"method": "r²SCAN", "program": "dft", "energy_above_hull_meV_per_atom": 47, "magnetic_order": "none"}, "notes_on_the_results": {"notes": ["The zone's boundary is listed only where a wave doubles the cell. The softest mode there has 100% of its kinetic energy on Ge, and moves the atoms mostly perpendicular to c. Ge moves furthest.", "The spectrum has no gap wider than 6 cm⁻¹.", "The remaining notes are on the crystal's structure and ground state.", "The crystal lies 47 meV per atom above another structure of this formula, a measured one (COD 1528384) in space group Pnma."]}, "run_times": {"this_property": ["r²SCAN single point (3 atoms, 4,096 k-points): 19 s on 4 vCPUs (AMD EPYC).", "r²SCAN single point, 35 runs: from 11 s (3 atoms, 4,096 k-points) to 1.8 min (12 atoms, 1,024 k-points) on 16 vCPUs (AMD EPYC), summing to 32 min.", "phonopy, phonon spectrum and thermal properties from given force constants (3 atoms): 1 s on 4 vCPUs (Intel Xeon).", "phonopy, phonon density of states from given force constants (3 atoms): 2 s on 4 vCPUs (Intel Xeon).", "phonopy, phonon dispersion from given force constants (3 atoms): 1 s on 4 vCPUs (Intel Xeon).", "Together these used 8.6 vCPU-hours."]}}